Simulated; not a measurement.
{"molecule": "GeH(vinyl)", "what": "The cross section and rate for the ionisation of hydrido(vinyl)germanium by electrons, with its polarisability, in the gas", "formula": "C2H4Ge", "ligands": {"vinyl": "vinyl"}, "about": "Each species is calculated as one molecule in vacuum, in its lowest form found. Molecules are chosen to fill series, and some have never been made.", "series": ["The ions of MH(vinyl), in the gas", "The ions of Ge(vinyl)X, in the gas", "The ions of GeHX, in the gas", "The ions of GeHₙ(vinyl), in the gas", "The ions of GeH₂₋ₙ(vinyl)ₙ, in the gas"], "method": {"structure": "The lowest form found of the neutral, a singlet, from starts that the learned potential OrbMol-v2 proposed. It was relaxed in ωB97X-D3(BJ), in PySCF.", "cross_section": "The binary-encounter-Bethe (BEB) model of Kim and Rudd (Phys. Rev. A 50, 3954), a formula with no fitted constant, on the binding and kinetic energies of Hartree–Fock orbitals from PySCF 2.15.1. Those are in def2-TZVP. The level with the largest share (96%) of the orbital that ωB97X-D3(BJ)'s ion lacks is moved to ωB97M-V's vertical ionisation energy, as is any that lies above that, and the others keep Hartree–Fock's energies, which are often too deep. The rates depend strongly on those levels, so they're rougher than the peak. It's the total over all the ions that a collision gives, but leaves out excitation followed by autoionisation. Orbitals of like energies are listed together. Atoms beyond Ne have that basis uncontracted, and SBKJC core potentials, after Huo and Kim (Chem. Phys. Lett. 319, 576). Ionisation from those cores is left out.", "on_G₀W₀'s_levels": "The same sum, on ωB97X-D3(BJ)'s orbitals in that basis, with their binding energies from PySCF's G₀W₀ (density-fitted, by analytic continuation), and with no level moved. Each estimates a band of the photoelectron spectrum, without spin–orbit coupling, though beyond about 20 eV a real band often breaks up into satellites. Levels that DFT puts deeper than 40 eV only keep DFT's energies, and are marked so. A level's make-up is Löwdin's, in the free atoms' orbitals.", "dipole_and_polarisability": "ωB97M-V without its VV10 term, in PySCF, with all electrons in x2c-TZVPPall and diffuse functions. The polarisability is the electronic part alone, from the dipole in small static fields."}, "checks_against_measurements": ["On 13 measured peak cross sections of main-group molecules (etchants, CO2 and halides of Si, Ga, Ge and Sn), BEB on Hartree–Fock's levels is off by a mean of 1.54 Å² (20.6%), and it misses the limits that were set beforehand (20% in values, 50% in their differences, and 85% of those with the right sign). Its mean signed error is -9.8%, and its largest is 3.71 Å². Its differences between related molecules are 38% off, and 10 of the 11 that are clearly not zero have the right sign. On those 13, BEB on G₀W₀'s levels is off by 22.7%, and misses the limits too. On 7 more (alcohols, oxides of nitrogen and C2H2), which are too few to judge, the two are off by 12.5% and 20.6%, or 16.1% and 19.5% with a rough value for SiMe4.", "The rates, and the cross sections away from the peak, aren't checked.", "On 240 measured photoelectron bands up to 20 eV, of 50 small closed-shell molecules with no metal (matched in order), G₀W₀ is off by a mean of 0.24 eV (1.6%) and at most 1.0 eV, which passes the limit of 3% that was set beforehand. On 58 measured first bands of closed shells, many with heavy atoms, G₀W₀ is off by a mean of 0.15 eV (1.3%) and at most 0.5 eV, which passes the limit of 3% that was set beforehand. Radicals' aren't checked.", "On 16 measured polarisabilities (of hydrides, halides, three metallocenes and OsO4), ωB97M-V is off by a mean of 0.31 Å³ (3.6%), which passes the limit of 6% that was set beforehand, as do its trends. It had no case like this one, so this counts as unchecked."], "vertical_ionisation_energy_eV": {"ωB97M-V": 8.76, "PBE0-D3(BJ)": 8.66, "r²SCAN-D4": 8.64, "B2GP-PLYP-D3(BJ)": 8.73, "CCSD(T)": 8.88}, "Hartree–Fock_orbitals_[binding_eV,kinetic_eV,electrons]": [[8.8, 14.4, 2, "moved to the ionisation energy"], [10.6, 24.4, 2], [11.5, 23.4, 2], [15.0, 28.6, 2], [16.9, 26.7, 2], [18.4, 18.6, 2], [21.5, 31.0, 2], [28.3, 40.0, 2], [305.8, 435.9, 4]], "BEB_cross_section_Å²": {"10 eV": 0.349, "12 eV": 1.14, "15 eV": 2.52, "20 eV": 4.59, "30 eV": 7.32, "50 eV": 9.11, "70 eV": 9.2, "100 eV": 8.6, "200 eV": 6.45, "500 eV": 3.63, "1000 eV": 2.16}, "its_peak": {"eV": 61, "Å²": 9.25}, "BEB_rate_coefficient_for_Maxwellian_electrons_m³_per_s": {"kT = 2 eV": {"value": 5.4e-16, "with_the_methods'_highest_and_lowest_ionisation_energies": [5.1e-16, 5.8e-16]}, "kT = 3 eV": {"value": 3.5e-15, "with_the_methods'_highest_and_lowest_ionisation_energies": [3.3e-15, 3.6e-15]}, "kT = 5 eV": {"value": 1.8e-14, "with_the_methods'_highest_and_lowest_ionisation_energies": [1.8e-14, 1.9e-14]}, "kT = 10 eV": {"value": 7.8e-14, "with_the_methods'_highest_and_lowest_ionisation_energies": [7.7e-14, 8e-14]}}, "on_G₀W₀'s_levels": {"G₀W₀_levels_[binding_eV,kinetic_eV,electrons,make-up]": [[8.9, 15.4, 2, "54% Ge 4p, 22% Ge 4s"], [10.7, 26.2, 2, "94% C 2p"], [10.9, 23.8, 2, "36% H 1s, 33% C 2p"], [14.0, 30.2, 2, "53% C 2p, 35% H 1s"], [15.6, 26.8, 2, "54% C 2p, 29% H 1s"], [16.9, 18.9, 2, "44% C 2p, 30% Ge 4s"], [19.3, 30.4, 2, "30% C 2s, 27% H 1s"], [24.4, 40.4, 2, "65% C 2s"], [279.8, 435.4, 4, "99% C 1s", "DFT's"]], "BEB_cross_section_Å²": {"10 eV": 0.29, "12 eV": 1.11, "15 eV": 2.54, "20 eV": 4.81, "30 eV": 7.77, "50 eV": 9.65, "70 eV": 9.73, "100 eV": 9.09, "200 eV": 6.82, "500 eV": 3.83, "1000 eV": 2.28}, "its_peak": {"eV": 61, "Å²": 9.8}, "BEB_rate_coefficient_for_Maxwellian_electrons_m³_per_s": {"kT = 2 eV": 5.2e-16, "kT = 3 eV": 3.4e-15, "kT = 5 eV": 1.9e-14, "kT = 10 eV": 8.2e-14}, "agreement": "Its first level, at 8.89 eV, is 2% above ωB97M-V's vertical ionisation energy. Its peak is 6% above that on Hartree–Fock's levels, and its rate at kT = 3 eV is 1% below theirs."}, "in_ωB97M-V": {"dipole_moment_D": 1.1, "mean_polarisability_Å³": 9.28}, "atoms_in_ωB97X-D3(BJ)_Å": "Ge 0.000 0.000 0.000; H 0.550 -1.002 -1.108; C 1.702 0.966 2.044; C 1.696 0.173 0.968; H 2.588 1.131 2.653; H 0.801 1.489 2.360; H 2.618 -0.331 0.688", "run_times": ["ωB97X-D3(BJ) relaxations of a neutral species, with its vibrations, and its single points in four functionals and with spin–orbit coupling, and its ions at that structure, its Hartree–Fock orbitals and its dipole in small fields, in PySCF (7 atoms): 384 s on 4 vCPUs (AMD EPYC).", "ωB97X-D3(BJ) single points of a neutral and its cation, with the neutral's Hartree–Fock orbitals and G0W0 levels, in PySCF (7 atoms): 28 s on 4 vCPUs (Intel Xeon)."]}